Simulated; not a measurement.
{"formula": "Sc3Ir4Si4", "space_group": "Immm", "property": "Bader charges", "method": {"name": "r²SCAN, with Bader's analysis of the density", "program": "our DFT code", "known_error": "In our tests on over 100 crystals, our DFT code's and VASP's mean charges of an element differed by 0.01 e in the median, and by about 0.3 e at most, in perchlorates, where our DFT code's match a calculation with all the electrons."}, "notes": ["Sites are numbered by element in the order of the structure's list, and are given only where an element's atoms differ by 0.05 e or more.", "A Bader charge is not an oxidation state: in a salt it's usually smaller, and in an alloy it also counts how the atoms share the space.", "Our own script averages the atoms' charges, and gives any maximum of the density on a bond between two like atoms of a non-metal or metalloid to those atoms.", "Electrons between the atoms, as in an electride, count as an atom's unless the density has a maximum there.", "The values leave out spin–orbit coupling."], "structure": {"cell": {"a": 3.869, "b": 6.923, "c": 12.854}, "sites": [["Sc", "2a", 0, 0, 0], ["Sc", "4j", 0.5, 0, 0.3756], ["Ir", "8l", 0, 0.3005, 0.3292], ["Si", "4h", 0, 0.1802, 0.5], ["Si", "4i", 0, 0, 0.2219]], "relaxed_in": "r²SCAN", "starting_structure": "a calculated one from the Alexandria database"}, "values": {"mean_charges_e": {"Sc": 1.62, "Ir": -1.62, "Si": 0.4}, "charges_of_unlike_sites_e": {"Sc1": 1.68, "Sc2": 1.59, "Si1": 0.0, "Si2": 0.8}, "mean_basin_volumes_Å3": {"Sc": 10.4, "Ir": 22.0, "Si": 13.3}}, "ground_state": {"method": "r²SCAN", "program": "our DFT code", "energy_above_hull_meV_per_atom": 82, "magnetic_order": "none"}, "run_times": {"this_property": ["Our DFT code, r²SCAN single point with Bader charges (11 atoms, 540 k-points): 40 s on 4 vCPUs (AMD EPYC)."]}}